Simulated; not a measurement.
{"formula": "Tl2Cu2SnS4", "space_group": "Ibam", "property": "relaxed structure and ground state", "method": {"name": "optB88-vdW", "program": "VASP 6.6.1", "in_general": "The crystal is relaxed with density functional theory in VASP, a plane-wave PAW code, using optB88-vdW, a nonlocal van der Waals functional, with spin. DFT starts from a learned potential's guess (PET-MAD or PET-OMat) where that lies near the starting structure, and from the starting structure too where the guess goes far. A few collinear magnetic orders are tried wherever a moment survives, and the relaxation keeps the starting symmetry unless such an order lowers it. All this is at 0 K, for perfectly ordered crystals, without zero-point energy, spin–orbit coupling or a Hubbard U. VASP gives the energies, forces and stresses, and our own optimiser moves the atoms and the cell, with the stress corrected for the finite cutoff.", "caveats": ["Spin–orbit coupling, which is left out, may narrow or close this gap. In our tests on 202 insulators with thallium, pooled over methods from PBE and r²SCAN to hybrids and G₀W₀, it took 0.15 eV off the gap in the median, and up to 1.0."]}, "structure": {"cell": {"a": 5.363, "b": 11.481, "c": 13.598}, "sites": [["Tl", "8j", 0.2337, 0.3793, 0], ["Cu", "8g", 0, 0.2809, 0.25], ["Sn", "4a", 0, 0, 0.25], ["S", "16k", 0.2328, 0.1308, 0.1419]], "relaxed_in": "optB88-vdW", "starting_structure": "a measured one from the Crystallography Open Database", "before_relaxation": {"space_group": "Ibam", "cell": {"a": 5.379, "b": 11.268, "c": 13.413}, "sites": [["Tl", "8j", 0.2345, 0.3784, 0], ["Cu", "8g", 0, 0.2809, 0.25], ["Sn", "4a", 0, 0, 0.25], ["S", "16k", 0.2309, 0.1283, 0.1415]]}}, "values": {"volume_Å3_per_atom": 23.26, "density_g_per_cm3": 6.21, "formation_energy_eV_per_atom": -0.376, "band_gap_eV": 0.28, "least_direct_gap_eV": 0.62, "magnetic_order": "none"}, "measured": ["Measured at 175 K: a = 5.379 Å, b = 11.268 Å and c = 13.413 Å (McGuire et al., Chemistry of Materials, 2005; COD 4000522). The relaxed volume is 3.0% larger. In the measured cell, the relaxed fractional coordinates put every atom within 0.03 Å of its measured place."], "notes_on_the_results": {"notes": ["Relaxed Tl₂Cu₂SnS₄: space group Ibam, 18 atoms in the primitive cell, 23.26 Å³ per atom, 6.21 g/cm³", "Neighbours: Tl has 8 S at 3.30 to 3.48 Å and 1 Tl at 3.74 Å [TlS₈ cube]. Cu has 4 S (2 at 2.29 and 2 at 2.59 Å, the nearest two 127° apart) and 2 Cu at 2.77 Å [CuS₄ tetrahedron, uneven bonds, angles 96 to 127°]. Sn has 4 S at 2.44 Å [SnS₄ tetrahedron, angles 104 to 119°]. S has 2 Cu at 2.29 and 2.59 Å, 1 Sn at 2.44 Å and 4 Tl at 3.30 to 3.48 Å. The shortest Cu–Sn distance is 3.22 Å, Tl–Cu 3.80 Å and Tl–Sn 3.94 Å.", "Formation energy: −0.376 eV per atom, from hcp Tl (space group P6_3/mmc), fcc Cu (space group Fm-3m), grey Sn (space group Fd-3m) and orthorhombic S₈ (space group Fddd).", "Magnetism: no moments survive from a start with parallel spins.", "Band gap (optB88-vdW): 0.28 eV, indirect, from a point near k = (0.37, 0, 0) to Γ. The least direct gap is 0.62 eV, at Γ. Spin–orbit coupling, which is left out, may narrow or close this gap. In our tests on 202 insulators with thallium, pooled over methods from PBE and r²SCAN to hybrids and G₀W₀, it took 0.15 eV off the gap in the median, and up to 1.0. Here k is in the reciprocal axes of the conventional cell."]}, "run_times": {"this_calculation": ["VASP, optB88-vdW single point, 2 runs (18 atoms): 88 s (12 k-points, spin-polarised, light settings) and 2.4 min (96 k-points) on 32 vCPUs (AMD EPYC).", "The learned potential PET-OMat, finite-difference Hessian to precondition DFT's relaxation, 2 runs (18 atoms): 17 s each on 4 vCPUs (AMD EPYC).", "VASP, optB88-vdW relaxation, 2 runs (18 atoms): 4.8 min (72 k-points, 3 steps) and 6.4 min (24 k-points, 5 steps) on 32 vCPUs.", "VASP, optB88-vdW single point with band energies (18 atoms, 72 k-points, bands at 94 k-points): 5.9 min on 32 vCPUs (AMD EPYC).", "Together these used 11 vCPU-hours."]}}